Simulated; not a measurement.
{"property": "capture of carriers at a defect's level", "host": "Hf₀.₅Zr₀.₅O₂ in hafnia's polar orthorhombic form, with Hf and Zr in alternate (001) planes", "formula": "HfZrO4", "space_group": "Pc", "defect": "Mg on a site of Hf", "symbol": "Mg_Hf", "level": "(-1/-2)", "series": ["Capture at the levels of Mg_Hf in Hf₀.₅Zr₀.₅O₂ in hafnia's polar orthorhombic form, with Hf and Zr in alternate (001) planes", "Capture at the (-1/-2) level of Mg_Hf in Hf₀.₅Zr₀.₅O₂ in hafnia's polar orthorhombic form, with Hf and Zr in alternate (001) planes, alone and with a neighbouring defect", "Capture at the (-1/-2) level of defects on a site of Hf in Hf₀.₅Zr₀.₅O₂ in hafnia's polar orthorhombic form, with Hf and Zr in alternate (001) planes", "Capture at the (-1/-2) level of Mg on a cation's site, in several hosts"], "method": "Every value is calculated by DFT, and not measured, in our plane-wave PAW DFT code. Each is under its method's name: the screened hybrid HSE06; DD-r²SCAN, which is r²SCAN with a share of 1/ε∞ = 0.205 of unscreened exact exchange; the middle-range hybrid HISS; or plain r²SCAN, whose gap is too narrow. The cell has 144 sites, on r²SCAN's lattice, with one mean-value k-point and smooth cutoffs centred on 510 eV (HSE06 and HISS) and 540 eV (DD-r²SCAN and r²SCAN). Each charge's start came from a search of many sites, shapes and spins in r²SCAN and HSE06, on an earlier build. HSE06 relaxed those starts. To find two states that a downhill path joins, one charge's structure is then given the other charge and relaxed. Each method relaxed both states at those spins, and followed each along the line through the minima, with closed shells kept unpolarised. Lower electronic states were searched for at both minima's structures, and not at the other points. The points take a looser SCF tolerance than the default, which moved a test's energy by under 0.2 meV. Where the carrier leaves its orbital on the defect, the difference of the two curves is extended as a straight line. Levels have Kumagai and Oba's correction (Phys. Rev. B 89, 195205), and count from that method's own band edges. The ions beyond the cell are added, as a second vibration that a point charge displaces, to the relaxation energies, Huang–Rhys factors, light, barriers and cross-sections. Cross-sections follow Alkauskas, Yan and Van de Walle (Phys. Rev. B 90, 075202), on each method's anharmonic curves. All take HSE06's electron–phonon coupling with the bands within 26 meV of the edge, uncorrected for the cell's charge, and a point charge's Sommerfeld factor at HSE06's harmonic mean mass. That analysis is by our own code. There is no spin–orbit coupling, dispersion term, vibrational entropy or narrowing of the gap by vibrations.", "lab_check": {"result": "This kind missed most of the marks that were set before it was compared with measurements. Only its levels passed. The figures are HSE06's, mostly for Si, Ge and GaN, and no gate oxide or silicon nitride was checked.", "levels": "Passed in HSE06 and DD-r²SCAN, and missed in the other two. 55 of 57 were found, and missed by 0.13 eV on average (10% of the gap), and by up to 0.67. DD-r²SCAN's missed by 0.13, HISS's by 0.18 and r²SCAN's by 0.28. Differences within a host missed by 0.14 eV, which is 90% of their mean size, though those over 0.2 eV had the right sign in 93% of pairs. The only three in oxides (Ga₂O₃ and ZnO) were all about 0.4 eV too shallow (34 to 71% of their depth). HSE06's gaps of GaN and AlN are 8% too narrow, and the other hybrids' 5 to 16% too wide. Oxides' gaps may be further off.", "relaxation_energies": "Missed. 20 were too large by 0.17 eV on average (53% of the measured mean), as an offset and not a factor, and the other hybrids' were larger still. In GaN about 0.07 eV of that comes from how the measured ones are defined. Changes within a host were good to 28%, and those over 0.1 eV had the right sign in 96% of pairs. Ten phonon energies were 37% too low, largely as they leave out the ions beyond the cell.", "light": "Missed. All 16 energies were too low, by 0.45 eV on average (17%; DD-r²SCAN's missed by 12% and HISS's by 11%) and by up to 1.3 in ZnO, though changes over 0.2 eV within a host all had the right sign. Ten widths in GaN were within 11% on average, but their order was unreliable.", "cross_sections": "Missed badly. 30 of 44 got a value. The 16 that release under three times their relaxation energy were off by a median factor of 10, and by up to 10⁵. The other 14 were off by a median factor of about 6,000, and by up to 10¹⁰ or more, nearly all too low, as were all 7 at attractive centres.", "barriers": "Missed. The cross-sections' own had a value for only 11, which missed by 0.02 eV on average, or as much as their size. Of the 16 classical barriers on the curves, 8 were under 0.1 eV, and the rest were 0.12 to 2.3 eV. So a high barrier or a small cross-section here doesn't show that the real capture is slow."}, "known_error": "A random sample, of 69 levels of 25 defects, was repeated in HSE06 in a cell about twice as large, at one k-point. In gaps over 2 eV the levels moved by 0.3% of the gap on average, the relaxation energies by 1.5% of their mean and the barriers by 5% of theirs. In narrower gaps those were 1.3%, 7% and 27%, the last mostly in a few cases. Cross-sections typically moved under twofold, but at worst by over 10⁵ (in Ge). By the later, fuller set of those repeats, about one in nine distances between the minima, and one in seven Huang–Rhys factors, moved by 10% or more. Searching 26 crossings in all coordinates changed their barriers by about 20% of their mean, and lowered 5 by over 0.1 eV. In a small cell, VASP's HSE06 repeated 172 sums of the two relaxation energies to 0.3% of their mean in the wider gaps, and to 0.5% in the narrower. In one more it ended in another electronic state, and was 55% higher. A barrier that rests on an extended curve is rough. Searching 61 defects again, with three times the random moves, found a lower state at 7 of their 183 stable charges (4%).", "definitions": "Q is the mass-weighted distance along the straight line from the higher charge's minimum (x = 0) to the lower's (x = 1). A charge's relaxation energy is its energy at the other's structure above its own minimum. Its phonon energy is from the cell's curvature along Q about that minimum, and its Huang–Rhys factor counts the phonons in its relaxation. A barrier on the curves is the least classical energy at which the two states meet, with the carrier at its band's edge. Tunnelling or a crossing off the line can make a real activation energy far lower, and a repulsive centre's field adds to it. Marcus's is (released − λ)²/4λ, for the mean relaxation energy λ, where the two are within twofold. A capture is inverted if it releases more than the final charge's relaxation energy. Light's energies are vertical ones, between the level and that band's edge. They're given where they lie in the gap and both charges keep the carrier on the defect, and don't show that it glows. A width is at half height, for a Gaussian. It takes one vibration along the line for all those in the cell, and so is narrower than they would give wherever soft and stiff ones both take part. A cross-section is for direct capture by many phonons alone, into one final structure, and is the coefficient over √(3kT/m), with the density-of-states mass. It leaves out capture through excited or hydrogen-like states, other vibrations, Auger capture and light, so a real one can be far larger. The carrier is taken to be in its band, though many oxides trap holes by themselves. A host's atom between the sites, with an empty site beside it, has sometimes just swung aside by about 1 Å, with its bonds whole. A small v is a vacancy.", "notes_with_values_in_HSE06_unless_they_name_another_method": ["In this host HSE06 traps a hole with no defect, about 0.35 eV from its band's edge. So a defect binds one only by as much as its level is deeper than that.", "Some of these results are doubtful; see the notes after them."], "band_gap_eV": {"HSE06": 5.62, "DD-r²SCAN": 6.33, "HISS": 6.49, "r²SCAN": 4.47}, "level_above_valence_band_eV": {"HSE06": 1.09, "DD-r²SCAN": 1.52, "HISS": 1.67, "r²SCAN": 0.41}, "distance_between_the_minima_u½Å": {"HSE06": 2.79, "DD-r²SCAN": 2.87, "HISS": 2.93, "r²SCAN": 2.37}, "longest_move_of_an_atom_Å": {"HSE06": 0.17, "DD-r²SCAN": 0.17, "HISS": 0.18, "r²SCAN": 0.14}, "part_of_each_relaxation_energy_from_ions_beyond_the_cell_eV": 0.29, "states": [{"charge": -1, "net_spin_μB": 1, "structure_in_HSE06": "One Mg lies on a 7-fold site of Hf, with 7 O at 2.10 to 2.53 Å.", "relaxation_is_a_rough_one_from_an_extended_curve_in": "HSE06, DD-r²SCAN and r²SCAN", "relaxation_energy_eV": {"HSE06": 1.21, "DD-r²SCAN": 1.36, "HISS": 1.51, "r²SCAN": 0.82}, "phonon_energy_meV": {"HSE06": 32, "DD-r²SCAN": 33, "HISS": 34, "r²SCAN": 30}, "Huang_Rhys_factor": {"HSE06": 32.0, "DD-r²SCAN": 36.0, "HISS": 39.0, "r²SCAN": 21.0}}, {"charge": -2, "net_spin_μB": 0, "structure_in_HSE06": "One Mg lies on a 7-fold site of Hf, with 7 O at 2.07 to 2.54 Å.", "relaxation_energy_eV": {"HSE06": 1.43, "DD-r²SCAN": 1.49, "HISS": 1.58, "r²SCAN": 1.17}, "phonon_energy_meV": {"HSE06": 38, "DD-r²SCAN": 38, "HISS": 38, "r²SCAN": 39}, "Huang_Rhys_factor": {"HSE06": 34.0, "DD-r²SCAN": 35.0, "HISS": 37.0, "r²SCAN": 26.0}}], "electron_capture": {"reaction": "Mg_Hf(-1) + e⁻ → Mg_Hf(-2)", "centre": "repulsive", "energy_released_eV": {"HSE06": 4.53, "DD-r²SCAN": 4.81, "HISS": 4.83, "r²SCAN": 4.06}, "Marcus's_barrier_eV": {"HSE06": 1.96, "DD-r²SCAN": 2.01, "HISS": 1.74, "r²SCAN": 2.35}, "emitted_light_eV": {"HSE06": 3.11, "DD-r²SCAN": 3.32, "HISS": 3.25, "r²SCAN": 2.89}, "its_width_at_0_K_eV": {"HSE06": 0.58, "DD-r²SCAN": 0.59, "HISS": 0.6, "r²SCAN": 0.57}, "absorbed_light_that_frees_the_carrier_eV": {"HISS": 6.34}, "doubts_on_the_cross_section": "In HSE06 the capture releases over three times its relaxation energy, where one vibration gives far too little, and other routes usually take over.", "direct_multiphonon_cross_section_at_300_K_cm²": {"HSE06": "under 1e-24", "DD-r²SCAN": "under 1e-24", "HISS": "under 1e-24", "r²SCAN": "under 1e-24"}, "in_HSE06": {"coupling_eV_per_u½Å": 0.017, "coupling_taken_at": "Mg_Hf(-1)", "Sommerfeld_factor_at_300_K": 0.015}}, "hole_capture": {"reaction": "Mg_Hf(-2) + h⁺ → Mg_Hf(-1)", "centre": "attractive", "energy_released_eV": {"HSE06": 1.09, "DD-r²SCAN": 1.52, "HISS": 1.67, "r²SCAN": 0.41}, "barrier_rests_on_an_extended_curve_in": "HSE06, DD-r²SCAN, HISS and r²SCAN", "barrier_on_the_curves_eV": {"HSE06": 0.0, "DD-r²SCAN": 0.01, "HISS": 0.01, "r²SCAN": 0.06}, "Marcus's_barrier_eV": {"HSE06": 0.01, "DD-r²SCAN": 0.0, "HISS": 0.0, "r²SCAN": 0.09}, "emitted_light_eV": {"HISS": 0.15}, "absorbed_light_that_frees_the_carrier_eV": {"HSE06": 2.51, "DD-r²SCAN": 3.01, "HISS": 3.25, "r²SCAN": 1.58}, "doubts_on_the_cross_section": "A value over 1.7e-14 cm² passes what s-wave scattering allows at 300 K, so it only shows that the capture is very fast.", "direct_multiphonon_cross_section_at_300_K_cm²": {"HSE06": 7.2e-13, "DD-r²SCAN": 7.4e-13, "HISS": 7.7e-13, "r²SCAN": 8.5e-14}, "its_range_among_the_hybrids_in_decades": 0.0, "in_HSE06": {"coupling_eV_per_u½Å": 0.043, "coupling_taken_at": "Mg_Hf(-1)", "Sommerfeld_factor_at_300_K": 18.0, "coefficient_at_300_K_cm³_per_s": 5.3e-06, "cross_section_cm²": {"150 K": 1.6e-12, "450 K": 4.3e-13}, "its_activation_energy_near_300_K_eV": -0.03}}, "agreement_between_methods": {"the_level_lies": {"in the gap's lower half": "HSE06, DD-r²SCAN, HISS and r²SCAN"}, "the_lower_barrier_on_the_curves_is": {"the hole's": "HSE06, DD-r²SCAN, HISS and r²SCAN"}, "the_electron's_capture_is": {"inverted": "HSE06, DD-r²SCAN, HISS and r²SCAN"}, "the_hole's_capture_is": {"not inverted": "HSE06 and r²SCAN", "inverted": "DD-r²SCAN and HISS"}, "range_of_λ_among_the_hybrids_as_percent_of_its_mean": 16}, "atoms_in_HSE06": {"orbital_that_takes_the_carrier": "By Löwdin's projections at x = 0.5 and one k-point, which can make like atoms differ, it has 68% on O2 (mostly p) and 8% on O8 (mostly p), and 3% on the half of the atoms that is furthest from the defect.", "bonds_and_near_distances_that_change_most_Å_from_-1_to_-2": ["Zr1–O2 2.277 → 2.044", "O2–Hf1 2.265 → 2.074", "Zr1–O10 2.222 → 2.391", "O4–Mg1 2.127 → 2.247", "O6–Mg1 2.207 → 2.301", "Hf1–O11 2.068 → 2.160"], "columns": "atom | place at x = 0, in Å from the defect's middle | move to x = 1, in Å | moments at x = 0 and 1, in μB | Bader charges likewise", "nearest_atoms": ["Mg1 | 0.00 0.00 0.00 | -0.07 -0.14 -0.03 | 0.01 0.00 | 1.77 1.77", "O1 | -1.51 0.95 1.12 | -0.02 -0.02 -0.01 | 0.00 0.00 | -1.41 -1.41", "O2 | -1.01 -1.63 -0.87 | -0.03 -0.12 -0.02 | 0.80 0.00 | -0.88 -1.41", "O3 | 0.44 -1.08 1.77 | 0.00 -0.01 0.01 | 0.01 0.00 | -1.38 -1.39", "O4 | 1.17 1.33 1.17 | -0.01 -0.02 -0.01 | 0.00 0.00 | -1.41 -1.40", "O5 | 1.61 -1.12 -0.91 | 0.03 -0.01 -0.02 | 0.04 0.00 | -1.38 -1.40", "O6 | 1.00 1.36 -1.42 | -0.01 -0.01 -0.01 | 0.00 0.00 | -1.42 -1.41", "O7 | -1.77 1.02 -1.48 | -0.02 0.02 0.00 | 0.02 0.00 | -1.36 -1.37", "O8 | -3.55 -1.09 -0.86 | -0.10 0.02 0.01 | 0.07 0.00 | -1.35 -1.38", "Zr1 | -0.41 -2.77 -2.75 | -0.04 0.08 0.14 | 0.00 0.00 | 2.73 2.73", "Hf1 | -2.79 -2.80 -0.09 | 0.08 0.07 -0.04 | 0.00 0.00 | 2.77 2.77", "O9 | 4.28 -1.74 -0.87 | 0.01 -0.01 0.00 | 0.00 0.00 | -1.38 -1.38", "O10 | 1.16 -3.75 -3.96 | 0.03 -0.02 0.00 | 0.00 0.00 | -1.39 -1.39", "O11 | -4.12 -3.77 1.15 | 0.01 0.02 -0.01 | 0.00 0.00 | -1.38 -1.39"]}, "curves_in_HSE06": {"columns": "x | Q in u½Å | the cell's energy in eV above its own minimum, of Mg_Hf(-1) | of Mg_Hf(-2). Brackets mark a point that the curve leaves out, as one charge's electrons are changing their state there or before it, and a dash one that wasn't obtained.", "points": ["-1.63 | -4.56 | 2.606 | 6.788", "-1.20 | -3.35 | 1.401 | 4.878", "-0.78 | -2.19 | 0.599 | 3.326", "-0.38 | -1.06 | 0.140 | 2.074", "0.00 | 0.00 | 0.000 | 1.141", "0.25 | 0.70 | 0.062 | 0.664", "0.50 | 1.40 | 0.244 | 0.306", "0.75 | 2.10 | 0.529 | 0.080", "1.00 | 2.79 | (0.832) | 0.000", "1.33 | 3.73 | (1.048) | 0.158", "1.64 | 4.59 | – | 0.623", "1.95 | 5.44 | – | 1.425", "2.24 | 6.27 | – | 2.629"]}, "host_crystal": {"primitive_cell_Å": ["0.0000 5.0511 0.0000", "-0.0077 0.0000 5.0781", "5.2654 0.0000 -0.0080"], "supercell_matrix": [[-2, 1, -1], [1, -2, -1], [-1, -2, 1]], "nearest_image_Å": 12.5, "means_over_directions_in_r²SCAN": {"optical_permittivity": 4.88, "static_permittivity": 23.6, "mean_longitudinal_optical_phonon_meV": 83}, "masses_of_one_band_and_valley_in_HSE06": {"electron": {"density_of_states": 1.8, "harmonic_mean": 1.8}, "hole": {"density_of_states": 2.5, "harmonic_mean": 1.7}}}, "notes_on_the_results": {"notes_with_values_in_HSE06_unless_they_name_another_method": ["Mg_Hf(-1) is never the lowest charge (a negative U), by at least 0.33 eV: 0 and -2 are equal at 1.42 eV from the valence band's edge."]}, "run_times": ["HSE06 relaxation and search for lower electronic states in our DFT code, 3 runs (144 atoms): 30 to 33 s each on one H200.", "HSE06 in our DFT code: both charges' relaxations, the points of both curves, and the searches for lower electronic states (144 atoms): 222 s on one H200.", "HSE06 relaxation of the perfect supercell, and band edges in the primitive cell, in our DFT code (144 atoms): 24 s on one H200.", "HSE06 electron–phonon couplings with the band edges in our DFT code (144 atoms): 140 s on one H200.", "DD-r²SCAN in our DFT code: both charges' relaxations, the points of both curves, and the searches for lower electronic states (144 atoms): 268 s on one H200.", "DD-r²SCAN relaxation of the perfect supercell, and band edges in the primitive cell, in our DFT code (144 atoms): 24 s on one H200.", "HISS in our DFT code: both charges' relaxations, the points of both curves, and the searches for lower electronic states (144 atoms): 276 s on one H200.", "HISS relaxation of the perfect supercell, and band edges in the primitive cell, in our DFT code (144 atoms): 34 s on one H200.", "r²SCAN in our DFT code: both charges' relaxations, the points of both curves, and the searches for lower electronic states (144 atoms): 507 s on 32 vCPUs (AMD EPYC).", "r²SCAN relaxation of the perfect supercell, and band edges in the primitive cell, in our DFT code (144 atoms): 17 s on 32 vCPUs (AMD EPYC)."]}